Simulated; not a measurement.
{"formula": "CaYSb", "space_group": "I4/mmm", "property": "orbital make-up of the electronic states", "method": {"name": "r²SCAN+rVV10, with Löwdin's projections of the states", "program": "our DFT code", "known_error": "In our tests on 61 crystals, our DFT code and VASP agreed within 0.05 eV on a centre and 1 point on a share nine times in ten, but another choice of orbitals often changes a share by 10 to 60% of itself, and typically moves a centre by 0.1 eV, or by 0.3 for an early metal's d and 0.7 for a metal's p."}, "notes": ["Our DFT code projects the states on free atoms' orbitals, made orthogonal by Löwdin's method, and our own script averages over energy, so counts and shares are approximate.", "A shell's centre is the mean energy of the middle 80% of its filled states, over all its element's atoms, and its marks are the means around their 10% and 90% points. Its count includes its share of the bonds, so a formally empty shell has one too.", "Energies are from the Fermi level, and states are counted down to −17 eV. A shell may have gaps between its marks, so its centre is a mean and needn't be a level. Weight in a distant band can pull a mark far out, and the centre too.", "Densities of states are of both spins, and are converged to about 5%, except beside narrow peaks and in dips. Those at the Fermi level are averaged over about 0.1 eV, so beside a steep edge they take in its tail.", "The rest of the states lies in shells that aren't named, such as most elements' outer s, or in no orbital, as between the atoms. Most metals' empty p shells aren't projected on, so their neighbours' counts and shares take in part of that weight.", "The empty d shell of Ca is projected on for the shares, and not for the counts.", "The d shells of Ca and Y are wide enough to take in part of the neighbours' states, so their weight in the filled states and at the Fermi level can be too high.", "These states are calculated without spin–orbit coupling, which would split Sb 5p."], "caution": "The crystal's structure or ground state is in some doubt; see the notes after the results.", "values": {"filled_shells": {"Y 4d": {"electrons_per_atom": 2.2, "centre_eV": -1.96, "lower_mark_eV": null, "upper_mark_eV": -0.3}, "Sb 5s": {"electrons_per_atom": 1.6, "centre_eV": -9.93, "lower_mark_eV": -10.3, "upper_mark_eV": -8.8}, "Sb 5p": {"electrons_per_atom": 4.3, "centre_eV": -3.14, "lower_mark_eV": -4.3, "upper_mark_eV": -2.2}}, "states_at_the_fermi_level_per_eV_per_atom": 0.54, "mean_states_per_eV_per_atom_in_ranges_from_the_fermi_level": {"−1.5 to 0 eV": 0.44, "−0.3 to 0 eV": 0.43, "0 to 0.3 eV": 0.71, "0 to 1.5 eV": 0.79}, "shares_at_the_fermi_level_percent": {"Y 4d": 57, "Ca 3d": 24, "Sb 5p": 4, "the rest": 15}, "states_at_the_fermi_level_per_eV_per_atom_of_its_element": {"Ca 3d": 0.4, "Y 4d": 0.93, "Sb 5s": 0.005, "Sb 5p": 0.061}}, "structure": {"cell": {"a": 4.513, "c": 16.877}, "sites": [["Ca", "4c", 0, 0.5, 0], ["Y", "4e", 0, 0, 0.1804], ["Sb", "4e", 0, 0, 0.3624]], "relaxed_in": "r²SCAN+rVV10", "starting_structure": "a calculated one from the Alexandria database"}, "ground_state": {"method": "r²SCAN+rVV10", "program": "our DFT code", "energy_above_hull_meV_per_atom": 78, "magnetic_order": "ferromagnetic", "kind_of_order_is_decided_in_this_method": false}, "notes_on_the_results": {"notes": ["Part of Y 4d lies far down, among the s bands, which pull its lower mark down to −6.3 eV, so that isn't given as a value.", "Within 1.5 eV of the Fermi level the density of states, per eV and atom and averaged over about 0.1 eV, is highest (1.10) at the upper end of that range. Within 1.5 eV of the Fermi level it is lowest (0.030) at the lower end of that range.", "The remaining notes are on the crystal's structure and ground state.", "DFT often gives a metal weak moments that the real one lacks, so this one's may not be real."]}, "run_times": {"this_property": ["Our DFT code, r²SCAN+rVV10 single point with density of states, 2 runs (6 atoms, 8×8×8 k-mesh, 15×15×15 k-mesh for the density of states, spin-polarised): 28 to 68 s each on 16 vCPUs (AMD EPYC).", "Of these, the runs added for the analysis of the shells (methods run: r²SCAN+rVV10) used 7.5 vCPU-minutes.", "Of these, the runs added for the analysis of the Fermi level (methods run: r²SCAN+rVV10) used 18 vCPU-minutes.", "A calculation may also rest on runs that weren't added for it."]}}